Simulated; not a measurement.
{"formula": "C4H22Cl3NdO10", "space_group": "P-1", "property": "electric field gradients and quadrupole couplings", "method": {"name": "r²SCAN+rVV10", "program": "our DFT code", "known_error": "In our tests on 74 crystals, 83 quadrupole couplings of various elements lay typically 10% from the measured ones, and within 25% four times in five, though small ones can be far off."}, "notes": ["The gradients are for atoms at rest. Vzz is the tensor's principal value of largest size. A coupling is the size of eQVzz/h, for the isotope's tabulated quadrupole moment Q (Stone, IAEA, INDC(NDS)-0833, 2021). A site's number counts its element's sites in the structure's order.", "Our tests had no ²H. Where water or a CH₃, NH₃ or NH₄ group turns, a measured coupling is an average, and can be far smaller.", "Any hyperfine field from the 4f moments of Nd is left out.", "The remaining notes are on the crystal's structure and ground state.", "Nd is calculated as trivalent, with its 4f electrons held in the core, so their moment and levels are left out. Its PAW file is pslibrary's, regenerated with an added f projector that was set by agreement with VASP.", "The gap in r²SCAN+rVV10 is usually too narrow, but the 4f levels that are left out, above all Pr's and Tb's, can really lie inside a wide gap, and make the real one narrower still."], "caution": "Some of these results are doubtful; see the notes after them.", "structure": {"cell": {"a": 7.385, "b": 10.056, "c": 10.212, "alpha": 85.46, "beta": 85.24, "gamma": 79.17}, "sites": [["Nd", "2i", 0.2351, 0.2423, 0.2548], ["H", "2i", 0.0229, 0.2578, 0.5333], ["H", "2i", 0.0699, 0.4297, 0.6291], ["H", "2i", 0.0874, 0.5368, 0.8483], ["H", "2i", 0.0762, 0.7997, 0.2547], ["H", "2i", 0.1313, 0.7783, 0.8607], ["H", "2i", 0.095, 0.5189, 0.119], ["H", "2i", 0.1186, 0.1404, 0.6834], ["H", "2i", 0.1049, 0.9787, 0.3781], ["H", "2i", 0.0959, 0.2318, 0.9816], ["H", "2i", 0.1287, -0.0001, 0.069], ["H", "2i", 0.1848, 0.8125, 0.7123], ["H", "2i", 0.2178, 0.0234, 0.9034], ["H", "2i", 0.274, 0.5828, 0.4964], ["H", "2i", 0.263, 0.995, 0.4632], ["H", "2i", 0.3756, 0.4094, 0.5264], ["H", "2i", 0.3951, 0.5028, 0.2982], ["H", "2i", 0.3577, 0.2466, 0.7301], ["H", "2i", 0.4148, 0.1663, 0.6036], ["H", "2i", 0.4347, 0.8707, 0.0589], ["H", "2i", 0.4864, 1.0348, 0.7719], ["H", "2i", 0.4337, 0.3531, 0.0078], ["H", "2i", 0.4709, 0.5941, 0.881], ["C", "2i", 0.0802, 0.4449, 0.5216], ["C", "2i", 0.2327, 0.043, 0.0054], ["C", "2i", 0.2673, 0.4788, 0.4759], ["C", "2i", 0.4224, 0.981, 0.048], ["O", "2i", 0.0131, 0.844, 0.333], ["O", "2i", 0.0466, 0.4347, 0.1409], ["O", "2i", 0.0677, 0.3214, 0.4642], ["O", "2i", 0.0794, 0.8099, 0.7762], ["O", "2i", 0.1701, 0.0468, 0.4077], ["O", "2i", 0.2114, 0.1857, 0.0206], ["O", "2i", 0.2913, 0.4616, 0.3374], ["O", "2i", 0.3536, 0.1602, 0.6924], ["O", "2i", 0.4338, 0.0336, 0.1727], ["O", "2i", 0.4515, 0.3414, 0.102], ["Cl", "2i", 0.1637, 0.7116, 0.0767], ["Cl", "2i", 0.3664, 0.4345, 0.8038], ["Cl", "2i", 0.4413, 0.8304, 0.5879]], "relaxed_in": "r²SCAN+rVV10", "starting_structure": "a measured one from the Crystallography Open Database"}, "values": {"sites": {"Nd": {"Vzz_1e21_V_per_m2": null}, "H1": {"Vzz_1e21_V_per_m2": 2.87, "asymmetry": 0.16, "isotope": "2H", "quadrupole_coupling_size_MHz": 0.199, "highest_NQR_line_MHz": 0.157}, "H2": {"Vzz_1e21_V_per_m2": 2.59, "asymmetry": 0.07, "isotope": "2H", "quadrupole_coupling_size_MHz": 0.179, "highest_NQR_line_MHz": 0.137}, "H3": {"Vzz_1e21_V_per_m2": 3.65, "asymmetry": 0.13, "isotope": "2H", "quadrupole_coupling_size_MHz": 0.252, "highest_NQR_line_MHz": 0.198}, "H4": {"Vzz_1e21_V_per_m2": 3.34, "asymmetry": 0.11, "isotope": "2H", "quadrupole_coupling_size_MHz": 0.231, "highest_NQR_line_MHz": 0.179}, "H5": {"Vzz_1e21_V_per_m2": 3.64, "asymmetry": 0.13, "isotope": "2H", "quadrupole_coupling_size_MHz": 0.251, "highest_NQR_line_MHz": 0.197}, "H6": {"Vzz_1e21_V_per_m2": 3.43, "asymmetry": 0.14, "isotope": "2H", "quadrupole_coupling_size_MHz": 0.237, "highest_NQR_line_MHz": 0.186}, "H7": {"Vzz_1e21_V_per_m2": 3.35, "asymmetry": 0.12, "isotope": "2H", "quadrupole_coupling_size_MHz": 0.232, "highest_NQR_line_MHz": 0.181}, "H8": {"Vzz_1e21_V_per_m2": 3.17, "asymmetry": 0.14, "isotope": "2H", "quadrupole_coupling_size_MHz": 0.219, "highest_NQR_line_MHz": 0.172}, "H9": {"Vzz_1e21_V_per_m2": 3.11, "asymmetry": 0.13, "isotope": "2H", "quadrupole_coupling_size_MHz": 0.215, "highest_NQR_line_MHz": 0.169}, "H10": {"Vzz_1e21_V_per_m2": 2.64, "asymmetry": 0.05, "isotope": "2H", "quadrupole_coupling_size_MHz": 0.183, "highest_NQR_line_MHz": 0.139}, "H11": {"Vzz_1e21_V_per_m2": 3.71, "asymmetry": 0.13, "isotope": "2H", "quadrupole_coupling_size_MHz": 0.256, "highest_NQR_line_MHz": 0.201}, "H12": {"Vzz_1e21_V_per_m2": 2.68, "asymmetry": 0.06, "isotope": "2H", "quadrupole_coupling_size_MHz": 0.185, "highest_NQR_line_MHz": 0.142}, "H13": {"Vzz_1e21_V_per_m2": 2.64, "asymmetry": 0.06, "isotope": "2H", "quadrupole_coupling_size_MHz": 0.183, "highest_NQR_line_MHz": 0.14}, "H14": {"Vzz_1e21_V_per_m2": 3.86, "asymmetry": 0.11, "isotope": "2H", "quadrupole_coupling_size_MHz": 0.267, "highest_NQR_line_MHz": 0.208}, "H15": {"Vzz_1e21_V_per_m2": 2.67, "asymmetry": 0.05, "isotope": "2H", "quadrupole_coupling_size_MHz": 0.185, "highest_NQR_line_MHz": 0.141}, "H16": {"Vzz_1e21_V_per_m2": 3.46, "asymmetry": 0.17, "isotope": "2H", "quadrupole_coupling_size_MHz": 0.239, "highest_NQR_line_MHz": 0.189}, "H17": {"Vzz_1e21_V_per_m2": 3.39, "asymmetry": 0.11, "isotope": "2H", "quadrupole_coupling_size_MHz": 0.234, "highest_NQR_line_MHz": 0.182}, "H18": {"Vzz_1e21_V_per_m2": 3.52, "asymmetry": 0.1, "isotope": "2H", "quadrupole_coupling_size_MHz": 0.243, "highest_NQR_line_MHz": 0.189}, "H19": {"Vzz_1e21_V_per_m2": 2.59, "asymmetry": 0.06, "isotope": "2H", "quadrupole_coupling_size_MHz": 0.179, "highest_NQR_line_MHz": 0.137}, "H20": {"Vzz_1e21_V_per_m2": 2.9, "asymmetry": 0.19, "isotope": "2H", "quadrupole_coupling_size_MHz": 0.2, "highest_NQR_line_MHz": 0.16}, "H21": {"Vzz_1e21_V_per_m2": 3.68, "asymmetry": 0.13, "isotope": "2H", "quadrupole_coupling_size_MHz": 0.255, "highest_NQR_line_MHz": 0.199}, "H22": {"Vzz_1e21_V_per_m2": 3.67, "asymmetry": 0.14, "isotope": "2H", "quadrupole_coupling_size_MHz": 0.253, "highest_NQR_line_MHz": 0.199}, "C1": {"Vzz_1e21_V_per_m2": 4.15, "asymmetry": 0.22}, "C2": {"Vzz_1e21_V_per_m2": 4.18, "asymmetry": 0.12}, "C3": {"Vzz_1e21_V_per_m2": 4.27, "asymmetry": 0.18}, "C4": {"Vzz_1e21_V_per_m2": 4.14, "asymmetry": 0.25}, "O1": {"Vzz_1e21_V_per_m2": -11.9, "asymmetry": 0.87, "isotope": "17O", "quadrupole_coupling_size_MHz": 7.37, "highest_NQR_line_MHz": 1.99}, "O2": {"Vzz_1e21_V_per_m2": -14.2, "asymmetry": 0.69, "isotope": "17O", "quadrupole_coupling_size_MHz": 8.79, "highest_NQR_line_MHz": 2.45}, "O3": {"Vzz_1e21_V_per_m2": -15.3, "asymmetry": 0.93, "isotope": "17O", "quadrupole_coupling_size_MHz": 9.49, "highest_NQR_line_MHz": 2.54}, "O4": {"Vzz_1e21_V_per_m2": -14.7, "asymmetry": 0.7, "isotope": "17O", "quadrupole_coupling_size_MHz": 9.1, "highest_NQR_line_MHz": 2.53}, "O5": {"Vzz_1e21_V_per_m2": -14.1, "asymmetry": 0.74, "isotope": "17O", "quadrupole_coupling_size_MHz": 8.74, "highest_NQR_line_MHz": 2.41}, "O6": {"Vzz_1e21_V_per_m2": -15.3, "asymmetry": 0.93, "isotope": "17O", "quadrupole_coupling_size_MHz": 9.49, "highest_NQR_line_MHz": 2.54}, "O7": {"Vzz_1e21_V_per_m2": -16.5, "asymmetry": 0.84, "isotope": "17O", "quadrupole_coupling_size_MHz": 10.2, "highest_NQR_line_MHz": 2.78}, "O8": {"Vzz_1e21_V_per_m2": -12.4, "asymmetry": 0.87, "isotope": "17O", "quadrupole_coupling_size_MHz": 7.68, "highest_NQR_line_MHz": 2.08}, "O9": {"Vzz_1e21_V_per_m2": -15.7, "asymmetry": 0.89, "isotope": "17O", "quadrupole_coupling_size_MHz": 9.73, "highest_NQR_line_MHz": 2.62}, "O10": {"Vzz_1e21_V_per_m2": -14.7, "asymmetry": 0.69, "isotope": "17O", "quadrupole_coupling_size_MHz": 9.1, "highest_NQR_line_MHz": 2.54}, "Cl1": {"Vzz_1e21_V_per_m2": 1.61, "asymmetry": 0.51, "Vzz_axis": "at 64° to the line to its nearest atom, an H", "isotope": "35Cl", "quadrupole_coupling_size_MHz": 3.19, "highest_NQR_line_MHz": 1.66}, "Cl2": {"Vzz_1e21_V_per_m2": -2.55, "asymmetry": 0.78, "Vzz_axis": "at 88° to the line to its nearest atom, an H", "isotope": "35Cl", "quadrupole_coupling_size_MHz": 5.04, "highest_NQR_line_MHz": 2.76}, "Cl3": {"Vzz_1e21_V_per_m2": -4.43, "asymmetry": 0.39, "Vzz_axis": "at 78° to the line to its nearest atom, an H", "isotope": "35Cl", "quadrupole_coupling_size_MHz": 8.74, "highest_NQR_line_MHz": 4.48}}}, "ground_state": {"method": "r²SCAN+rVV10", "program": "our DFT code", "energy_above_hull_meV_per_atom": 67, "magnetic_order_without_4f_moments": "none"}, "notes_on_the_results": {"notes": ["In 10²¹ V/m², Vzz comes out as +8.95 (asymmetry 0.48) at Nd. That isn't given as a value, since the 4f electrons are frozen as a round shell, which leaves out their own gradient.", "By Löwdin's projections, Cl1's p orbital along the axis of Vzz holds 1.86 electrons, and the two across it 1.88 each on average; Cl2's p orbital along the axis of Vzz holds 1.91 electrons, and the two across it 1.85 each on average; Cl3's p orbital along the axis of Vzz holds 1.93 electrons, and the two across it 1.84 each on average. These counts move charge from anions to cations, so they compare only between sites with like neighbours, and to about 0.03 electron. In our tests an imbalance of under 0.2 electron followed the gradient poorly.", "Where the asymmetry is near 1, Vzz's sign and axis say little."]}, "run_times": {"this_property": ["Our DFT code, r²SCAN+rVV10 single point with electric field gradients (80 atoms, 60 k-points): 40 s on 16 vCPUs (AMD EPYC).", "Our DFT code, r²SCAN+rVV10 single point (80 atoms, 60 k-points): 71 s on 16 vCPUs (AMD EPYC).", "Together these used 30 vCPU-minutes."]}}